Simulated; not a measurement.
{"material": "amorphous Ga₀.₅Mg₀.₅O₀.₉₁N₀.₂₃ on 4H-SiC", "family": "amorphous insulators on GaN and silicon carbide", "design": {"channel": "4H-SiC", "host": "Ga", "guest": "Mg", "share": 0.5, "nitrogen": 0.2}, "what": "one cell of amorphous Ga₀.₅Mg₀.₅O₀.₉₁N₀.₂₃", "formula": "Ga30Mg30N14O54", "method": "Quenched from the melt with the learned potential PET-MAD, which also gave the vibrations, and relaxed with its cell in r²SCAN (our DFT code). The gap with vibrations is from one snapshot, so its difference from the gap at rest is noisy. A gap is at Γ. It passes over one filled level for every 20 anions, and up to as many empty ones that are spread over fewer than ten atoms. The optical permittivity is from r²SCAN in VASP.", "check_against_measurements": {"summary": "Barriers for holes were compared with 18 photoemission values from three groups, mostly of simple oxides on GaN. A change of insulator within one group's values was 0.63 eV off, against 1.03 eV for predicting no change, but among the metal oxides alone it was hardly better than predicting no change. Barriers for electrons failed the same check (1.6 eV off, no better than no change), and oxynitrides, the interface's own dipole and the other properties are unchecked.", "properties": {"barrier for holes": {"bar": "missed, with an error in a change of 0.63 eV, where 0.5 was allowed and predicting no change gives 1.03", "least_change_taken_as_resolved": "0.65 eV"}}, "failed": {"barrier for electrons": "an error in a change of 1.63 eV, against a bar of 0.50 and 1.60 for predicting no change"}}, "known_limit": "Against 12 measured cases on GaN and SiC, ten of this method's conduction edges were within about 0.8 eV, as often high as low. MgO's was about 3 eV too low, and that of an oxide of Al and Ti 1.5 eV too high. So a change in the barrier for electrons between insulators was no better than predicting none.", "caveats": ["By our own rule, a cell is partly crystallised if its cations' strongest Bragg peak is over half a perfect crystal's. Glassy ones have 0.15 to 0.4 of it, and some lie between.", "The hybrid's gaps of these glasses can miss those of real films by about 2 eV either way. Silica's is 9.9 eV against a measured 8.9 (Afanas'ev and Stesmans, 2000), and MgO's barriers on GaN are 2.3 eV for holes and 0.1 for electrons, against a measured 1.2 and 2.8 (Supardan and colleagues, 2019)."], "quench_ps": 14.1, "partly_crystallised": true, "density_g_cm3": 4.287, "optical_permittivity_zz": 3.646, "gap_ev": {"r2scan": 2.355, "hse06": 3.239, "dielectric_dependent_pbe0": 4.169, "dielectric_dependent_pbe0_with_vibrations": 3.783}, "cations": {"Ga": {"anions_around": 4.333, "median_bond_angstrom": 1.907}, "Mg": {"anions_around": 4.7, "median_bond_angstrom": 2.046}}, "largest_force_left_ev_angstrom": 0.055, "structure_from_learned_potential": {"lattice_angstrom": [[11.483, 0.0, 0.0], [0.0, 11.483, 0.0], [0.0, 0.0, 11.483]], "sites_fractional": [["N", 0.2953, 0.4544, 0.2514], ["Mg", 0.046, 0.4586, 0.5436], ["Ga", 0.7029, 0.0627, 0.1156], ["O", 0.6152, 0.0891, 0.2591], ["Ga", 0.7756, 0.6263, 0.4803], ["Ga", 0.2079, 0.5808, 0.1886], ["O", 0.7008, 0.2523, 0.5041], ["Ga", 0.204, 0.7026, 0.7243], ["N", 0.4245, 0.8326, 0.9179], ["Mg", 0.855, 0.2325, 0.5789], ["Ga", 0.3478, 0.6872, 0.9614], ["Mg", 0.8158, 0.817, 0.2774], ["O", 0.9654, 0.135, 0.8232], ["O", 0.0423, 0.4116, 0.3764], ["N", 0.7375, 0.4546, 0.0611], ["N", 0.4864, 0.2026, 0.625], ["Mg", 0.4621, 0.4824, 0.2975], ["Mg", 0.2144, 0.3657, 0.3759], ["O", 0.8117, 0.3138, 0.741], ["Ga", 0.5331, 0.5914, 0.5737], ["N", 0.0414, 0.665, 0.735], ["O", 0.2326, 0.2413, 0.0475], ["O", 0.947, 0.5919, 0.5043], ["Mg", 0.5632, 0.4107, 0.0128], ["Ga", 0.968, 0.7186, 0.6007], ["O", 0.8124, 0.5387, 0.336], ["Mg", 0.1625, 0.9148, 0.0817], ["Mg", 0.6475, 0.1106, 0.6078], ["Mg", 0.214, 0.4457, 0.869], ["O", 0.6457, 0.8765, 0.7456], ["O", 0.4472, 0.6156, 0.4155], ["O", 0.1594, 0.1988, 0.3184], ["Ga", 0.393, 0.8453, 0.5559], ["Mg", 0.4869, 0.2087, 0.2448], ["O", 0.4285, 0.1123, 0.8698], ["Mg", 0.1067, 0.2115, 0.1576], ["O", 0.5856, 0.5829, 0.2234], ["O", 0.7763, 0.327, 0.2746], ["Ga", 0.9711, 0.6942, 0.1152], ["Ga", 0.7023, 0.2481, 0.8498], ["O", 0.8003, 0.6955, 0.1328], ["N", 0.3365, 0.9803, 0.6298], ["Ga", 0.9329, 0.018, 0.199], ["O", 0.2126, 0.4781, 0.0321], ["O", 0.2014, 0.9115, 0.2534], ["O", 0.6203, 0.9649, 0.0137], ["Ga", 0.3117, 0.3746, 0.1098], ["Ga", 0.0941, 0.1969, 0.4845], ["Ga", 0.3349, 0.1186, 0.0081], ["O", 0.9296, 0.2004, 0.418], ["Ga", 0.8046, 0.3035, 0.1106], ["Mg", 0.2745, 0.0633, 0.2851], ["Ga", 0.0796, 0.8254, 0.3459], ["O", 0.0459, 0.5582, 0.1718], ["Ga", 0.9376, 0.3173, 0.3061], ["O", 0.0522, 0.0611, 0.1028], ["O", 0.015, 0.3015, 0.6098], ["Mg", 0.7641, 0.7492, 0.7729], ["O", 0.8081, 0.569, 0.7956], ["O", 0.4058, 0.111, 0.3875], ["N", 0.4763, 0.7877, 0.1815], ["O", 0.8294, 0.1415, 0.1951], ["Mg", 0.7674, 0.844, 0.9996], ["O", 0.4644, 0.3222, 0.1164], ["Ga", 0.5371, 0.3225, 0.5267], ["O", 0.6917, 0.7549, 0.3897], ["Ga", 0.9738, 0.287, 0.7741], ["Ga", 0.9697, 0.5445, 0.814], ["O", 0.9446, 0.6007, 0.9722], ["Mg", 0.9853, 0.5714, 0.3339], ["Ga", 0.5246, 0.9998, 0.3697], ["O", 0.8664, 0.868, 0.8524], ["O", 0.0907, 0.053, 0.5451], ["Mg", 0.4507, 0.4962, 0.8114], ["O", 0.0332, 0.817, 0.0371], ["N", 0.9482, 0.9444, 0.3404], ["O", 0.2135, 0.4867, 0.5171], ["O", 0.6877, 0.1053, 0.7797], ["N", 0.5779, 0.3542, 0.8402], ["O", 0.9651, 0.731, 0.2801], ["N", 0.207, 0.6938, 0.3276], ["O", 0.4378, 0.8628, 0.3932], ["O", 0.9725, 0.3199, 0.1402], ["O", 0.5228, 0.7577, 0.595], ["Mg", 0.8414, 0.0191, 0.7695], ["Ga", 0.3187, 0.7901, 0.2434], ["O", 0.8053, 0.9299, 0.1401], ["Mg", 0.559, 0.6726, 0.0678], ["Mg", 0.7022, 0.4082, 0.4005], ["Mg", 0.0364, 0.4524, 0.0377], ["O", 0.8069, 0.7494, 0.5999], ["O", 0.2201, 0.0156, 0.9471], ["O", 0.535, 0.3437, 0.3657], ["Mg", 0.0233, 0.802, 0.8672], ["Mg", 0.3017, 0.3801, 0.6183], ["O", 0.2559, 0.7148, 0.0936], ["O", 0.1657, 0.8562, 0.7787], ["O", 0.4613, 0.5606, 0.9817], ["O", 0.4527, 0.4476, 0.5927], ["O", 0.5639, 0.5958, 0.7413], ["Mg", 0.5307, 0.7561, 0.7847], ["O", 0.6332, 0.9967, 0.4839], ["Mg", 0.6663, 0.8504, 0.5659], ["Mg", 0.3105, 0.9489, 0.8168], ["Ga", 0.5415, 0.7256, 0.3251], ["Ga", 0.4676, 0.9148, 0.0713], ["O", 0.2873, 0.6067, 0.8276], ["N", 0.042, 0.4058, 0.8571], ["Mg", 0.749, 0.162, 0.3542], ["N", 0.3926, 0.0487, 0.1414], ["Ga", 0.7419, 0.5539, 0.1954], ["O", 0.0373, 0.8385, 0.5211], ["Ga", 0.4589, 0.2507, 0.7826], ["Ga", 0.2768, 0.629, 0.462], ["Mg", 0.0733, 0.0914, 0.9371], ["Ga", 0.7799, 0.5786, 0.959], ["N", 0.6766, 0.5132, 0.5402], ["O", 0.8426, 0.0527, 0.5983], ["O", 0.3327, 0.3612, 0.7867], ["O", 0.7264, 0.2026, 0.0094], ["O", 0.6794, 0.7066, 0.9391], ["Ga", 0.3621, 0.1214, 0.5537], ["N", 0.2694, 0.7385, 0.5814], ["Mg", 0.6908, 0.468, 0.7191], ["O", 0.2487, 0.2468, 0.5252], ["Mg", 0.1699, 0.915, 0.6107], ["Ga", 0.9496, 0.9917, 0.4939], ["Mg", 0.5739, 0.9969, 0.8488]]}, "structure_after_r2scan": {"lattice_angstrom": [[11.526, 0.05, 0.3], [0.05, 11.424, 0.289], [0.3, 0.289, 11.431]], "sites_fractional": [["N", 0.3051, 0.4637, 0.244], ["Mg", 0.0474, 0.4571, 0.5461], ["Ga", 0.7008, 0.0674, 0.1109], ["O", 0.6094, 0.1025, 0.2503], ["Ga", 0.7717, 0.6225, 0.4815], ["Ga", 0.2052, 0.5852, 0.1946], ["O", 0.7083, 0.2568, 0.507], ["Ga", 0.2066, 0.6988, 0.7185], ["N", 0.4243, 0.8337, 0.9161], ["Mg", 0.8575, 0.2324, 0.5826], ["Ga", 0.3423, 0.6861, 0.9589], ["Mg", 0.8155, 0.8207, 0.2776], ["O", 0.9501, 0.1132, 0.8302], ["O", 0.0463, 0.4141, 0.3777], ["N", 0.7507, 0.4557, 0.0656], ["N", 0.4871, 0.2115, 0.6221], ["Mg", 0.4642, 0.4966, 0.3021], ["Mg", 0.2188, 0.3689, 0.3714], ["O", 0.8143, 0.31, 0.7424], ["Ga", 0.5317, 0.5985, 0.5809], ["N", 0.0494, 0.646, 0.7212], ["O", 0.252, 0.2557, 0.0357], ["O", 0.9404, 0.5869, 0.5049], ["Mg", 0.5814, 0.4009, 0.0097], ["Ga", 0.9623, 0.7103, 0.6003], ["O", 0.8134, 0.5436, 0.3359], ["Mg", 0.1816, 0.9265, 0.0866], ["Mg", 0.6472, 0.114, 0.6081], ["Mg", 0.204, 0.3623, 0.9016], ["O", 0.6424, 0.8772, 0.7395], ["O", 0.4469, 0.6216, 0.4198], ["O", 0.1659, 0.2047, 0.3133], ["Ga", 0.3916, 0.8509, 0.5499], ["Mg", 0.4963, 0.2378, 0.268], ["O", 0.4326, 0.1076, 0.8678], ["Mg", 0.1196, 0.2124, 0.1458], ["O", 0.5937, 0.5889, 0.2242], ["O", 0.7897, 0.3275, 0.2801], ["Ga", 0.9807, 0.7105, 0.1118], ["Ga", 0.7003, 0.242, 0.8493], ["O", 0.813, 0.7023, 0.1284], ["N", 0.3347, 0.9838, 0.6261], ["Ga", 0.9312, 0.0224, 0.1998], ["O", 0.2135, 0.4812, 0.0185], ["O", 0.1934, 0.9126, 0.2701], ["O", 0.6177, 0.9642, 0.0183], ["Ga", 0.3358, 0.4028, 0.0959], ["Ga", 0.0989, 0.1985, 0.4861], ["Ga", 0.324, 0.1146, 0.9952], ["O", 0.9381, 0.1968, 0.4222], ["Ga", 0.8157, 0.302, 0.1147], ["Mg", 0.2766, 0.0632, 0.2875], ["Ga", 0.0703, 0.8283, 0.3531], ["O", 0.0462, 0.5671, 0.1685], ["Ga", 0.9499, 0.3169, 0.3072], ["O", 0.0568, 0.0631, 0.1051], ["O", 0.0177, 0.2947, 0.6148], ["Mg", 0.7492, 0.7416, 0.7752], ["O", 0.8161, 0.5624, 0.7984], ["O", 0.4065, 0.1202, 0.383], ["N", 0.4656, 0.7786, 0.1819], ["O", 0.8263, 0.1443, 0.1925], ["Mg", 0.7617, 0.839, 0.006], ["O", 0.4753, 0.324, 0.1218], ["Ga", 0.5483, 0.3479, 0.5425], ["O", 0.6877, 0.7558, 0.39], ["Ga", 0.9686, 0.2685, 0.7841], ["Ga", 0.9777, 0.5277, 0.8123], ["O", 0.9588, 0.6138, 0.9609], ["Mg", 0.9854, 0.5754, 0.334], ["Ga", 0.529, 0.0112, 0.3689], ["O", 0.8616, 0.8526, 0.8503], ["O", 0.0904, 0.0482, 0.5375], ["Mg", 0.4415, 0.4964, 0.809], ["O", 0.0399, 0.8392, 0.0238], ["N", 0.9307, 0.9459, 0.3448], ["O", 0.2143, 0.4864, 0.5172], ["O", 0.6814, 0.1026, 0.782], ["N", 0.5773, 0.3525, 0.837], ["O", 0.9673, 0.7392, 0.2761], ["N", 0.1982, 0.6876, 0.3302], ["O", 0.4493, 0.873, 0.3902], ["O", 0.984, 0.3217, 0.1423], ["O", 0.5205, 0.7631, 0.5937], ["Mg", 0.8293, 0.0068, 0.7681], ["Ga", 0.3083, 0.7892, 0.2426], ["O", 0.8075, 0.9366, 0.1338], ["Mg", 0.5475, 0.6624, 0.068], ["Mg", 0.7089, 0.4083, 0.3996], ["Mg", 0.0399, 0.4636, 0.0402], ["O", 0.8, 0.7407, 0.5991], ["O", 0.2078, 0.0265, 0.9289], ["O", 0.5385, 0.3602, 0.3772], ["Mg", 0.0165, 0.7762, 0.8643], ["Mg", 0.2986, 0.3795, 0.6221], ["O", 0.2483, 0.7217, 0.0922], ["O", 0.1582, 0.8477, 0.777], ["O", 0.4493, 0.5472, 0.9941], ["O", 0.4445, 0.4624, 0.6127], ["O", 0.5721, 0.6019, 0.749], ["Mg", 0.5155, 0.7605, 0.7738], ["O", 0.6423, 0.0109, 0.4745], ["Mg", 0.6687, 0.8547, 0.5592], ["Mg", 0.3007, 0.9459, 0.8111], ["Ga", 0.54, 0.7332, 0.3241], ["Ga", 0.4599, 0.9074, 0.0664], ["O", 0.3142, 0.628, 0.8136], ["N", 0.0324, 0.3837, 0.8708], ["Mg", 0.7518, 0.1571, 0.3603], ["N", 0.353, 0.0183, 0.1261], ["Ga", 0.7487, 0.559, 0.1938], ["O", 0.0322, 0.8368, 0.5223], ["Ga", 0.4613, 0.2493, 0.7823], ["Ga", 0.2757, 0.6318, 0.463], ["Mg", 0.0395, 0.0219, 0.9386], ["Ga", 0.7929, 0.5828, 0.9609], ["N", 0.6679, 0.505, 0.5446], ["O", 0.838, 0.0521, 0.6002], ["O", 0.3288, 0.3501, 0.7898], ["O", 0.7259, 0.2114, 0.0111], ["O", 0.6794, 0.7, 0.9489], ["Ga", 0.3665, 0.1306, 0.553], ["N", 0.2658, 0.7482, 0.5703], ["Mg", 0.6929, 0.4706, 0.7278], ["O", 0.2498, 0.2509, 0.5239], ["Mg", 0.167, 0.9116, 0.6064], ["Ga", 0.9469, 0.9995, 0.4912], ["Mg", 0.5672, 0.9881, 0.8518]]}, "run_times": ["r²SCAN and HSE06 on the channel's crystal in our DFT code (8 atoms): 8 s on 16 vCPUs (Intel Xeon).", "melt, quench and vibrations of the glass with PET-MAD, 6 runs (128 atoms): 1,529 to 3,275 s each on 4 vCPUs (AMD EPYC, Intel Xeon).", "r²SCAN relaxation of the glass in our DFT code, 6 runs (128 atoms): 129 to 700 s each on 16 vCPUs (AMD EPYC, Intel Xeon).", "levels of the glass in our DFT code, once with HSE06 and twice with dielectric-dependent PBE0, 6 runs (128 atoms): 369 to 1,504 s each on 16 vCPUs (AMD EPYC, Intel Xeon).", "melt and quench of the insulator on the channel with PET-MAD, 10 runs (303 atoms): 773 to 2,758 s each on 16 vCPUs (AMD EPYC, Intel Xeon).", "r²SCAN relaxation of the stack in our DFT code, 10 runs (399 atoms): 201 to 541 s each on 16 vCPUs (AMD EPYC, Intel Xeon)."]}